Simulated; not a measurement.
{"property": "binding of a point defect to a dislocation", "host": "GaN", "host_structure": "wurtzite", "dislocation": "perfect basal screw dislocation", "burgers_vector": "1/3⟨11-20⟩, 3.18 Å long", "line": "⟨11-20⟩", "form": "shuffle set, in the middle of a six-membered ring (rings as seen along the line)", "defect": "interstitial Li", "series": ["Interstitials at the perfect basal screw dislocation (shuffle set) in GaN, by defect", "Interstitial Li at the dislocations of GaN, by dislocation"], "definition": "The defect's energy in the perfect crystal less that at its best place found at the core, each over the same cell without it, so that a positive value means attraction. The defect is defined by the atoms added and removed, and may take any shape. The main value has the Fermi level at the middle of each method's own gap, and on each side the charge that HSE06 makes stable there, among those found. The cores' own bands keep their filling.", "cell": "A periodic cell of 576 atoms, 12.7 Å long along the line, has two straight dislocations of opposite sign. Each lies 16 Å from the nearest other, and the cell was strained to cancel its mean stress, except along the line. They were begun undissociated, and the cell is too small for widely split partials. One dislocation takes the defect.", "method": "Plane-wave PAW DFT in our DFT code, at 0 K, with no vibrations or spin–orbit coupling. Every run has a cutoff of 330 eV (the middle of its fade, and below the program's default for many elements) and Gaussian smearing of 0.01 eV. r²SCAN relaxed the structures, at its own lattice. The values in HSE06 and a dielectric-dependent r²SCAN hybrid (18.4% exact exchange, which is 1/ε∞ in r²SCAN) are single points on those. Each supercell's energy follows our DFT code's search for lower electronic states, magnetic ones included. The reference is a perfect supercell of 576 atoms with the same length along the line. Forces are under 0.02 eV/Å, at the k-point (¼, ¼, ¼). Charged cells have Kumagai and Oba's correction, with r²SCAN's static permittivity (a mean of 9.9), and the two cells are aligned by the potential at the atoms farthest from the cores. A charge counts only where our own test finds its carriers bound to the defect, and not spread through the cell or along a core. A carrier that only a hybrid's own relaxation would trap is missed.", "search": "At the core the learned potential PET-MAD made 96 relaxations, from unlike hollows and other places and from random leaps. At each charge of the main search another learned potential relaxed 76 starts. In 240 more in all, the interstitial had changed places with a near atom. DFT relaxed 23 structures: the lowest of those, and at other charges its own lowest and some with a bond opened, and some for their likeness to the crystal's best. The perfect crystal was searched likewise, with 2 in DFT.", "known_errors": "This kind of calculation missed its small check against measurements. In Si, r²SCAN binds neutral O 44% and neutral B 90% more strongly than measured, and neutral Au 53% more weakly, though measurements average over sites. A weaker check of sites, mostly against images of nitride alloys, passed with 9 of 10: in eight cases in GaN, AlN and diamond (four from one experiment) r²SCAN puts the solute on the observed side of the core, as its size alone would, and in GaN it picks the dislocation that gathers more Al, but not the one that gathers more Mg. Binding energies in other hosts, and the charge levels, are unchecked. In 15 repeats, a cell with 1.8 times the atoms changed r²SCAN's binding by 0.025 eV (3%) on average, and by up to 0.08 eV (20%) for a charged dopant in GaAs. In 5, a longer line changed it by 0.016 eV (1%) on average. In 29 random cases, two searches from different seeds, one twice as wide and neither with exchanges of atoms, gave main values within 0.05 eV in 25. For a vacancy and an interstitial in SiC they differed by 0.6 and 0.7 eV (19 and 66%). In 6 cases the energy at some charge differed by over 0.1 eV, so the other charges and the levels are less sure. On 67 bindings in 14 semiconductors, r²SCAN in VASP differed by 0.024 eV (2%) on average, and at most by 0.18 eV (43%), for Cu in InP. That leaves out five in which VASP ended in another spin state, and those in which it gave no value. In 58 tests of r²SCAN, PBEsol and RPBE on small cells, these settings gave forces within 0.5% of those at 600 eV with the default cores.", "charge": {"at_the_core": 1, "in_the_perfect_crystal": 1}, "binding_energy_eV": {"r²SCAN": 0.19, "HSE06": 0.18, "dielectric-dependent r²SCAN hybrid": 0.19}, "agreement": "All find attraction. They span 0.01 eV, or 5% of their mean size.", "by_charge": {"+3": {"r²SCAN at the core": "leaves holes in a band", "r²SCAN in the perfect crystal": "not calculated"}, "+2": {"r²SCAN at the core": "3 N + 1 Ga at 1.83–2.26 Å, 1.0 μB", "r²SCAN in the perfect crystal": "not calculated"}, "+1": {"r²SCAN at the core": "4 N + 4 Ga at 1.94–2.40 Å, 0.0 μB", "r²SCAN in the perfect crystal": "3 N + 6 Ga at 1.94–2.40 Å, 0.0 μB", "binding_eV": {"r²SCAN": 0.19, "HSE06": 0.18}}, "0": {"r²SCAN at the core": "4 N at 1.84–2.19 Å, 1.0 μB", "r²SCAN in the perfect crystal": "leaves electrons in a band"}, "−1": {"r²SCAN at the core": "3 N at 1.85–2.16 Å, 0.0 μB", "r²SCAN in the perfect crystal": "not calculated"}, "−3": {"r²SCAN at the core": "leaves electrons in a band", "r²SCAN in the perfect crystal": "not calculated"}}, "charge_levels": {"about": "Transitions between the charges that count, in eV above the perfect crystal's valence edge, so with no shallow, hydrogen-like ones. HSE06 has only the charges that r²SCAN makes stable in or near its gap, at the core or in the crystal. The core's are given only within the window in which the clean core stays neutral, as judged by the clean array's bands and by opening a bond to trap two carriers, with like trials of one. Here it's narrowed by a deeper trap, which separate runs found by relaxing a guest's charged form without the guest.", "r²SCAN": {"crystal's_gap": 2.37, "in_the_perfect_crystal": "none found", "window": [0.16, 2.15], "at_the_core": {"+1/0": 1.64, "0/−1": 1.88}, "binding_eV_with_the_Fermi_level_at_the_window's_ends": [0.21, 0.96]}, "HSE06": {"crystal's_gap": 3.21, "in_the_perfect_crystal": "none found", "window": [0.24, 2.98], "at_the_core": {"+2/+1": 0.62, "+1/0": 2.28, "0/−1": 2.39}, "binding_eV_with_the_Fermi_level_at_the_window's_ends": [0.57, 1.47]}}, "by_place": {"about": "r²SCAN's binding at each unlike place that it relaxed, with the charge +1 there and in the perfect crystal.", "columns": ["x from the core's middle (Å)", "y", "the clean site's volume (% over the crystal's)", "nearest atoms", "binding (eV)"], "rows": [[-2.5, -2.2, 0.9, "4 N + 4 Ga at 1.94–2.40 Å", 0.19], [0.2, 2.9, 1.4, "4 N + 4 Ga at 1.96–2.35 Å", 0.16], [2.8, 0.4, 1.0, "4 N + 3 Ga at 1.91–2.34 Å", 0.15], [-1.5, -2.1, 1.2, "3 N + 1 Ga at 1.85–2.29 Å", 0.14], [2.9, -2.2, -0.6, "3 N + 3 Ga at 1.92–2.34 Å", 0.05], [0.0, -2.0, 1.0, "3 N at 1.77–2.06 Å", 0.04], [-5.5, 0.4, -0.2, "3 N + 3 Ga at 1.89–2.36 Å", -0.04]]}, "structures_in_r²SCAN": {"about": "Of the main states. Atoms are given in Å from the guest, with z along the line, and at the core y normal to (0001). The crystal's nearest neighbours are 1.95 Å apart. An interstitial's clean site is the six nearest atoms of the clean cell. A Löwdin charge depends on its basis, and suits only a comparison of the two places.", "clean_core": {"period_ang": 3.18, "in_6.37_ang_of_line": {"rings_of_3_4_5_or_7_atoms": {}, "atoms_without_their_four_usual_neighbours": {}}, "shortest_and_longest_bonds_ang": {"Ga–N": [1.9, 2.14]}, "least_and_greatest_bond_angle_deg": [91, 130]}, "at_the_core": {"ang_from_the_core's_middle": 3.3, "clean_site's_Voronoi_volume_percent_over_the_crystal's": 0.9, "electron's_potential_energy_at_the_clean_site_over_the_far_atoms'_eV": -0.06, "nearest_atoms": "4 N + 4 Ga at 1.94–2.40 Å", "host_atoms_that_moved_over_0.3_bonds": 0, "Lowdin_charge_e": 0.82, "moment_added_to_the_cell_muB": 0.0, "charge_correction_eV": 0.09, "atoms": ["Li 0.00 0.00 0.00", "N 1.80 0.65 0.28", "N -1.01 0.68 1.54", "N -1.04 0.67 -1.59", "Ga -1.11 -1.36 -1.48", "N 0.78 -1.84 -1.14", "Ga 1.86 -1.31 0.48", "Ga 0.72 1.48 -1.73", "Ga 0.83 1.42 1.75", "Ga -2.05 1.40 -0.09", "Ga -1.05 -1.31 1.84", "N -1.96 -1.88 0.19", "N 0.81 -1.89 2.02", "N 0.71 3.26 0.93", "Ga 1.75 -1.23 -2.75"]}, "in_the_perfect_crystal": {"nearest_atoms": "3 N + 6 Ga at 1.94–2.40 Å", "host_atoms_that_moved_over_0.3_bonds": 0, "Lowdin_charge_e": 0.83, "moment_added_to_the_cell_muB": 0.0, "charge_correction_eV": 0.09, "atoms": ["Li 0.00 0.00 0.00", "N -1.80 0.73 0.00", "N 0.90 0.73 1.56", "N 0.90 0.73 -1.56", "Ga 0.97 -1.28 1.67", "Ga 0.97 -1.28 -1.68", "Ga -1.94 -1.28 0.00", "Ga -0.96 1.44 1.66", "Ga -0.96 1.44 -1.66", "Ga 1.92 1.44 0.00", "N -0.91 -1.83 1.58", "N 1.82 -1.83 0.00", "N -0.91 -1.83 -1.58"]}}, "run_times": ["r²SCAN relaxation of the host alone in the dipole's cell, with a search for lower electronic states, in our DFT code (576 atoms): 417 s on 32 vCPUs (AMD EPYC).", "a search of a defect's sites and shapes, with the learned potential PET-MAD, 2 runs (576 atoms): 455 to 523 s each on 16 vCPUs (AMD EPYC).", "r²SCAN relaxation of the defect in the dipole's cell, with a search for lower electronic states, in our DFT code, 23 runs (577 atoms): 29 to 162 s each on one H100.", "relaxations with a learned potential, and not DFT, 15 runs (577 atoms): 11 to 51 s each on one shared H100.", "r²SCAN relaxation of the host after the guest has left, in the dipole's cell, with a search for lower electronic states, in our DFT code, 5 runs (576 atoms): 33 to 43 s each on one H100.", "HSE06 single point of the defect in the dipole's cell, with a search for lower electronic states, in our DFT code, 4 runs (577 atoms): 63 to 68 s each on one H100.", "HSE06 single point of the host alone in the dipole's cell, with a search for lower electronic states, in our DFT code (576 atoms): 57 s on one H200.", "r²SCAN relaxation of carriers that the clean core traps, in the dipole's cell, with a search for lower electronic states, in our DFT code, 4 runs (576 atoms): 450 to 2,179 s each on 32 vCPUs (AMD EPYC, Intel Xeon).", "dielectric-dependent r²SCAN hybrid single point of the defect in the dipole's cell, with a search for lower electronic states, in our DFT code (577 atoms): 78 s on one H100.", "dielectric-dependent r²SCAN hybrid single point of the host alone in the dipole's cell, with a search for lower electronic states, in our DFT code (576 atoms): 71 s on one H200.", "r²SCAN relaxation of the host alone in the perfect supercell, with a search for lower electronic states, in our DFT code (576 atoms): 513 s on 32 vCPUs (AMD EPYC).", "r²SCAN relaxation of the defect in the perfect supercell, with a search for lower electronic states, in our DFT code, 2 runs (577 atoms): 29 to 40 s each on one H100.", "HSE06 single point of the defect in the perfect supercell, with a search for lower electronic states, in our DFT code (577 atoms): 63 s on one H100.", "HSE06 single point of the host alone in the perfect supercell, with a search for lower electronic states, in our DFT code (576 atoms): 57 s on one H200.", "dielectric-dependent r²SCAN hybrid single point of the defect in the perfect supercell, with a search for lower electronic states, in our DFT code (577 atoms): 82 s on one H100.", "dielectric-dependent r²SCAN hybrid single point of the host alone in the perfect supercell, with a search for lower electronic states, in our DFT code (576 atoms): 70 s on one H200."]}